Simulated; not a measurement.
{"title": "First ligand exchange, on hydroxylated α-Al₂O₃(0001), with 15.3 bridging OH per nm²: Hf(NEtMe)₄ binds at O–H and loses NEtMe as HNEtMe", "sort": "first ligand exchange", "process": "Steps of this sort occur in a precursor's half-cycle of atomic layer deposition. These molecules and this surface are one of many combinations that were calculated for comparison, and need not be a working process.", "equation": "O–H* + Hf(NEtMe)₄ → O–Hf(NEtMe)₃* + HNEtMe", "notation": "A star marks what is bound to the surface. NEtMe is ethylmethylamido.", "surface": "hydroxylated α-Al₂O₃(0001), with 15.3 bridging OH per nm²", "molecules": ["Hf(NEtMe)₄, tetrakis(ethylmethylamido)hafnium (TEMAH)", "HNEtMe, ethylmethylamine"], "series": [{"series": "on several surfaces: Hf(NEtMe)₄ binds at X–H and loses NEtMe as HNEtMe", "what_changes": "the surface", "here": "hydroxylated α-Al₂O₃(0001), with 15.3 bridging OH per nm²"}, {"series": "on hydroxylated α-Al₂O₃(0001), with 15.3 bridging OH per nm²: M(NEtMe)₄ binds at O–H and loses NEtMe as HNEtMe", "what_changes": "the central atom M", "here": "Hf"}, {"series": "on hydroxylated α-Al₂O₃(0001), with 15.3 bridging OH per nm²: HfL₄ binds at O–H and loses L as HL", "what_changes": "the ligand L", "here": "NEtMe"}, {"series": "on hydroxylated α-Al₂O₃(0001), with 15.3 bridging OH per nm²: Hf(NEtMe)₄ loses one NEtMe after another, the first as it arrives from the gas", "what_changes": "the number of ligands already lost", "here": 0}], "method": {"slab": "The slab was cut from the bulk crystal, with 4 Al–O₃–Al layers, of which the lowest is held. Each outer Al was replaced by three H. Its back is bare and relaxed. The cell has r²SCAN+rVV10's own lattice constants. For this record DFT relaxed all but the 35 held atoms of the slab's 154 (Al₄₉H₂₁O₈₄), in a periodic cell of 12.58 by 12.58 Å at 120° (1.37 nm²) that is 27.5 Å high.", "dft": "Plane-wave PAW DFT in our DFT code, with a cutoff of 540 eV (around which the plane waves fade out), the Γ point alone, Gaussian smearing of 0.01 eV and a dipole correction. Each gas is one molecule in a box, at the same cutoff. Structures were converged on r²SCAN+rVV10's own forces, to 0.03 eV/Å unless a doubt says otherwise, by our optimiser, in which a learned potential only chooses the next point. Each energy is then a single point with a search for lower electronic states, magnetic ones included. The values in HSE06-D3(BJ), rev-vdW-DF2, RPBE and ωB97M-V are such single points on r²SCAN+rVV10's structures, and not those methods' own minima or saddles. RPBE has no dispersion term, so can put a state that dispersion binds, as it does a large adsorbed molecule, far too high.", "search": "Paths were searched with the potential PET-MAD (PET-MAD-S 1.6, learned from r²SCAN without spin), with D3(BJ) added. From 28 choices of reacting atoms it relaxed 320 poses with the bonds half made, tried to climb from 36 of them to saddles, and drove the bonds from 20 other starts, and found 28 paths, repeats included. The choices were of these sorts: at an OH bonded to two Al, with that group's own hydrogen; at an OH bonded to two Al, with the proton of a neighbour, an OH bonded to two Al; at an OH bonded to two Al, with that group's own hydrogen, from a start that also touches an OH bonded to two Al. A second learned potential made 192 further searches for saddles and relaxed 200 poses of the adsorbed gas. 4 of the lowest paths were then tried in DFT. The record gives one that runs downhill from the gas if there is one, and otherwise the lowest, preferring those without side reactions. Each saddle has a negative curvature in DFT, and was followed down on both sides. A lower path, or another reaction altogether, may exist. Any barrier between the gas and the path's start wasn't searched for in DFT.", "zero_point_terms": "They are harmonic, from the vibrations of 19 atoms at and around the reacting bonds, with all the others held. Each is for r²SCAN+rVV10's own states, and needn't suit a method whose value is between others. None is given for a value whose free molecule isn't wholly among those atoms.", "warnings": "The optimiser's points go through the program's interface for dynamics, which can warn of a trajectory's energy whenever the search jumps to an unrelated structure. A real change of electronic state at a given structure shows against its single point, and is then listed as a doubt."}, "known_errors": ["This sort of step missed our check against measurements. Against 4 measured apparent activation energies, of silanes with silica's OH and of water with Al–CH₃, with zero-point terms added, r²SCAN+rVV10 was off by 0.27 eV on average (31% of their mean size), and too low in 2. On the same structures the error was 0.26 eV (30%) in HSE06-D3(BJ), 0.28 eV (33%) in rev-vdW-DF2, 0.48 eV (56%) in RPBE. Of 5 differences over 0.3 eV between those cases, r²SCAN+rVV10 had the right sign in 3, and was off by 0.45 eV (55%) on average. One reference was measured in supercritical CO₂, and one is our slope through two measured rates. No barrier of a metal precursor, or on a nitride, was checked. As a rough test of energies, one molecule's ligand exchanges in r²SCAN+rVV10 released this share of a whole cycle's measured heat, which includes the film's condensation: 72% for Al₂O₃.", "In 97 random steps of this kind, searched with one potential, a second search with twice the tries found a path more than 0.1 eV lower, or one with no barrier, in 16, where barriers averaged 0.9 eV. Three slower ones hadn't ended, and neither search can find a mechanism that wasn't among its routes.", "On our structures, mostly of non-metals, VASP's single points repeated 133 of r²SCAN+rVV10's barriers to 0.008 eV on average (1% of their mean size), and 159 reaction energies to 0.012 eV (1%). A finer k-mesh moved such values by under 0.01 eV on average (under 1%), and by 0.17 eV at most.", "Energies are electronic ones, extrapolated to no smearing, with no zero-point, thermal or entropy terms and no spin–orbit coupling. They hold for this slab and coverage, and the slab's size wasn't varied for this case."], "doubts": ["Some of these results are doubtful; see the notes after them."], "reacting_bonds": {"site_and_mechanism": "at an OH bonded to two Al, with the proton of a neighbour, an OH bonded to two Al", "bonds_to_form": ["H141–N170", "Hf155–O114"], "bonds_to_break": ["O121–H141"], "bonds_free_to_break_or_stay": ["Hf155–N170"]}, "outcome": "One saddle was found on the path.", "values": [{"quantity": "barrier", "definition": "The energy of the saddle less that of the adsorbed complex. The path itself starts 0.30 eV above the latter, and no barrier between those two was calculated.", "eV": {"r²SCAN+rVV10": 0.48, "HSE06-D3(BJ)": 0.48, "rev-vdW-DF2": 0.42, "RPBE": 0.46, "ωB97M-V": 0.51}, "agreement": "The slab's 4 methods with dispersion span 0.09 eV, or 19% of r²SCAN+rVV10's value.", "zero_point_term_to_add_eV": {"r²SCAN+rVV10": -0.07}}, {"quantity": "saddle's energy from the gas", "definition": "The energy of the saddle less that of the reactants apart. It's negative where the saddle lies below the gas's level.", "eV": {"r²SCAN+rVV10": -0.82, "HSE06-D3(BJ)": -0.96, "rev-vdW-DF2": -0.63, "RPBE": 2.1, "ωB97M-V": -0.84}, "agreement": "The slab's 4 methods with dispersion agree on the sign, and span 0.33 eV, or 40% of r²SCAN+rVV10's value. RPBE, without dispersion, has the opposite sign to r²SCAN+rVV10."}, {"quantity": "reverse barrier", "definition": "The energy of the saddle less that of the path's end.", "eV": {"r²SCAN+rVV10": 0.0, "HSE06-D3(BJ)": 0.01, "rev-vdW-DF2": 0.01, "RPBE": 0.04, "ωB97M-V": 0.04}, "agreement": "The slab's 4 methods with dispersion span 0.04 eV.", "zero_point_term_to_add_eV": {"r²SCAN+rVV10": -0.07}}, {"quantity": "largest rise", "definition": "Each method's own largest rise from one state to a later one, between the reactants and the products, among the states that it calculated. In r²SCAN+rVV10 it's from the adsorbed complex to the saddle.", "eV": {"r²SCAN+rVV10": 0.48, "HSE06-D3(BJ)": 0.48, "rev-vdW-DF2": 0.42, "RPBE": 2.1, "ωB97M-V": 0.51}, "agreement": "The slab's 4 methods with dispersion span 0.09 eV, or 19% of r²SCAN+rVV10's value.", "zero_point_term_to_add_eV": {"r²SCAN+rVV10": -0.07}}, {"quantity": "adsorption energy", "definition": "The energy of the adsorbed complex less that of the reactants apart. It's negative where the gas binds, before it reacts. Only places near the reacting sites were searched.", "eV": {"r²SCAN+rVV10": -1.3, "HSE06-D3(BJ)": -1.45, "rev-vdW-DF2": -1.06, "RPBE": 1.63, "ωB97M-V": -1.35}, "agreement": "The slab's 4 methods with dispersion agree on the sign, and span 0.39 eV, or 30% of r²SCAN+rVV10's value. RPBE, without dispersion, has the opposite sign to r²SCAN+rVV10."}, {"quantity": "reaction energy", "definition": "The energy of the products apart less that of the reactants apart. It's negative where the step releases energy. The surface after was relaxed from this path's end, and may not be in its lowest form.", "eV": {"r²SCAN+rVV10": -1.78, "HSE06-D3(BJ)": -2.02, "rev-vdW-DF2": -1.56, "RPBE": 0.23, "ωB97M-V": -1.98}, "agreement": "The slab's 4 methods with dispersion agree on the sign, and span 0.46 eV, or 26% of r²SCAN+rVV10's value. RPBE, without dispersion, has the opposite sign to r²SCAN+rVV10."}, {"quantity": "reaction energy to the lowest product found", "definition": "The same equation's energy, to the lowest product of a separate search over sites and conformers, which a learned potential proposed and DFT relaxed. No path to that product was calculated. This case's series take this value. Its route or site, before it relaxed: with the Hf set on three O of the face's, in a search over the places beside its anchor. In it O121 is bonded to Al107, Al100 and Hf155; Hf155 is bonded to O121, N170, N182, N194, O128 and O114.", "eV": {"r²SCAN+rVV10": -2.31, "HSE06-D3(BJ)": -2.52, "rev-vdW-DF2": -2.03, "RPBE": -0.2, "ωB97M-V": -2.54}, "agreement": "The slab's 4 methods with dispersion agree on the sign, and span 0.51 eV, or 22% of r²SCAN+rVV10's value. RPBE, without dispersion, has the same sign as r²SCAN+rVV10."}, {"quantity": "reaction energy before anything leaves", "definition": "The energy of the path's end less that of the reactants apart.", "eV": {"r²SCAN+rVV10": -0.82, "HSE06-D3(BJ)": -0.97, "rev-vdW-DF2": -0.64, "RPBE": 2.06, "ωB97M-V": -0.88}, "agreement": "The slab's 4 methods with dispersion agree on the sign, and span 0.33 eV, or 40% of r²SCAN+rVV10's value. RPBE, without dispersion, has the opposite sign to r²SCAN+rVV10."}, {"quantity": "desorption energy of what leaves", "definition": "The energy of the products apart less that of the path's end. It includes the surface's relaxation afterwards, and no barrier to it was searched for.", "eV": {"r²SCAN+rVV10": -0.96, "HSE06-D3(BJ)": -1.05, "rev-vdW-DF2": -0.91, "RPBE": -1.82, "ωB97M-V": -1.11}, "agreement": "The slab's 4 methods with dispersion agree on the sign, and span 0.20 eV, or 21% of r²SCAN+rVV10's value. RPBE, without dispersion, has the same sign as r²SCAN+rVV10."}], "rate_constants": {"about": "log₁₀ of rates in s⁻¹ over one saddle at one site, by harmonic transition-state theory. Each takes its method's energies, and r²SCAN+rVV10's quantum vibrations of the atoms that the zero-point terms cover, with those under 50 cm⁻¹ raised to that. The spread is that of the methods with dispersion. It isn't the whole error, since tunnelling, other paths, anharmonic motion and the other atoms' entropy are left out. None is given where a barrier is too low for the theory, or from a molecule that the method binds by under 3kT. They haven't been checked against measurements, and aren't rates of growth or etching.", "tables": [{"of": "From the adsorbed complex over the saddle. The molecule can desorb instead, so this doesn't rank gases by how readily they react.", "rates": [{"celsius": 100, "log10_per_second": {"r²SCAN+rVV10": 6.9, "HSE06-D3(BJ)": 6.9, "rev-vdW-DF2": 7.7, "RPBE": null, "ωB97M-V": 6.6}, "spread_in_decades": 1.1}, {"celsius": 200, "log10_per_second": {"r²SCAN+rVV10": 8.2, "HSE06-D3(BJ)": 8.1, "rev-vdW-DF2": 8.8, "RPBE": null, "ωB97M-V": 7.9}, "spread_in_decades": 0.9}, {"celsius": 300, "log10_per_second": {"r²SCAN+rVV10": 8.9, "HSE06-D3(BJ)": 8.9, "rev-vdW-DF2": 9.5, "RPBE": null, "ωB97M-V": 8.7}, "spread_in_decades": 0.8}, {"celsius": 400, "log10_per_second": {"r²SCAN+rVV10": 9.5, "HSE06-D3(BJ)": 9.5, "rev-vdW-DF2": 9.9, "RPBE": null, "ωB97M-V": 9.3}, "spread_in_decades": 0.6}]}]}, "states": {"about": "All of these are r²SCAN+rVV10's, unless a key names another method. An atom's number is its place in the cell, and a bonded neighbour is any atom within about 1.3 times the sum of the covalent radii, which at a saddle can be a mere contact. Energies count from the surface before the step, with any arriving gas far away. An imaginary wavenumber is from DFT's curvature along a direction that the optimiser's model gave, so its size is a lower limit. Stiff vibrations are the harmonic ones above 1300 cm⁻¹, of the atoms around the reacting bonds alone. A slab's gap and edges are those of the whole thin slab at its k-points, surface states and underside included, so they aren't the material's own. Where a molecule has no bound empty level, its LUMO is a state of its box. The dipole is the whole cell's, and is positive where its positive end is on top.", "in_order": [{"state": "the surface before the step", "is": "a minimum", "lengths_Å": {"O121–H141": 0.96}, "stiff_vibrations_per_cm": [3837, 3897], "bonded_neighbours_Å": {"O114": "H135 0.96, Al110 1.83, Al100 1.94", "O121": "H141 0.96, Al107 1.82, Al100 1.93", "H141": "O121 0.96"}, "bader_charges_e": {"O114": -1.43, "O121": -1.44, "H141": 0.57}, "gap_eV": {"r²SCAN+rVV10": 5.0, "HSE06-D3(BJ)": 5.69}, "band_edges_from_the_vacuum_eV": {"r²SCAN+rVV10": {"highest_filled": -5.57, "lowest_empty": -0.57}, "HSE06-D3(BJ)": {"highest_filled": -6.32, "lowest_empty": -0.63}}, "dipole_e_Å": 0.84}, {"state": "the arriving gas", "is": "a molecule of HfC₁₂H₃₂N₄", "lengths_Å": {"Hf155–N170": 2.03}, "bonded_neighbours_Å": {"Hf155": "N170 2.03, N158 2.04, N194 2.05, N182 2.05", "N170": "C169 1.45, C171 1.45, Hf155 2.03"}, "bader_charges_e": {"Hf155": 2.41, "N170": -1.27}, "homo_lumo_gap_eV": {"r²SCAN+rVV10": 4.32, "HSE06-D3(BJ)": 4.78}}, {"state": "the adsorbed complex", "is": "a minimum off the path, the lowest that was found with the gas whole, which may lie at another site", "energy_eV": -1.3, "lengths_Å": {"Hf155–N170": 2.09, "Hf155–O114": 2.48, "N194–H141": 1.76}, "bonded_neighbours_Å": {"O114": "H135 0.98, Al110 1.88, Al100 2.13, Hf155 2.48", "H141": "O121 0.99", "Hf155": "N182 2.08, N170 2.09, N194 2.09, N158 2.11, O114 2.48", "N170": "C171 1.46, C169 1.46, Hf155 2.09", "N194": "C195 1.46, C193 1.46, Hf155 2.09"}, "bader_charges_e": {"O114": -1.46, "H141": 0.61, "Hf155": 2.48, "N170": -1.25, "N194": -1.24, "sum over the atoms from the gas": 0.11}, "gap_eV": {"r²SCAN+rVV10": 3.4, "HSE06-D3(BJ)": 3.94}, "dipole_e_Å": 0.59}, {"state": "the path's start", "is": "a minimum", "energy_eV": -1.0, "lengths_Å": {"H141–N170": 1.79, "Hf155–O114": 2.32, "O121–H141": 0.99, "Hf155–N170": 2.11}, "other_bonds_since_the_reactants": "Al100–O114 parted"}, {"state": "the saddle", "is": "a saddle", "energy_eV": -0.82, "lengths_Å": {"H141–N170": 1.2, "Hf155–O114": 2.17, "O121–H141": 1.31, "Hf155–N170": 2.26}, "angles_deg": {"O121–H141–N170": 176, "Hf155–N170–H141": 110, "N170–Hf155–O114": 77}, "imaginary_wavenumber_per_cm": 221, "bonded_neighbours_Å": {"O114": "H135 0.99, Al110 1.89, Hf155 2.17", "O121": "Al107 1.77, Al100 1.81", "H141": "N170 1.20", "Hf155": "N182 2.09, N158 2.09, N194 2.09, N170 2.26, O114 2.17, C183 2.85", "N170": "H141 1.20, C171 1.47, C169 1.49, Hf155 2.26"}, "bader_charges_e": {"O114": -1.42, "O121": -1.58, "H141": 0.55, "Hf155": 2.5, "N170": -1.19}, "gap_eV": {"r²SCAN+rVV10": 3.59, "HSE06-D3(BJ)": 4.17}, "dipole_e_Å": 0.73, "other_bonds_since_the_reactants": "Al100–O114 parted"}, {"state": "the path's end", "is": "a minimum", "energy_eV": -0.82, "lengths_Å": {"H141–N170": 1.13, "Hf155–O114": 2.16, "O121–H141": 1.43, "Hf155–N170": 2.29}, "bonded_neighbours_Å": {"O114": "H135 0.99, Al110 1.90, Hf155 2.16", "O121": "Al107 1.76, Al100 1.80", "H141": "N170 1.13", "Hf155": "N158 2.09, N182 2.09, N194 2.09, N170 2.29, O114 2.16, C183 2.85", "N170": "H141 1.13, C171 1.48, C169 1.49, Hf155 2.29"}, "bader_charges_e": {"O114": -1.42, "O121": -1.6, "H141": 0.54, "Hf155": 2.5, "N170": -1.19}, "gap_eV": {"r²SCAN+rVV10": 3.63, "HSE06-D3(BJ)": 4.2}, "dipole_e_Å": 0.82, "other_bonds_since_the_reactants": "Al100–O114 parted"}, {"state": "the surface after the step", "is": "a minimum", "lengths_Å": {"Hf155–O114": 2.02}, "stiff_vibrations_per_cm": [3861], "bonded_neighbours_Å": {"O114": "Al110 1.83, Al100 1.99, Hf155 2.02", "O121": "H135 0.96, Al107 1.82, Al100 1.89", "Hf155": "O114 2.02, O129 2.33, O122 2.54, N182 2.06, N158 2.09, N194 2.20"}, "bader_charges_e": {"O114": -1.53, "O121": -1.46, "Hf155": 2.58}, "gap_eV": {"r²SCAN+rVV10": 3.66, "HSE06-D3(BJ)": 4.25}, "band_edges_from_the_vacuum_eV": {"r²SCAN+rVV10": {"highest_filled": -4.5, "lowest_empty": -0.85}, "HSE06-D3(BJ)": {"highest_filled": -5.1, "lowest_empty": -0.86}}, "dipole_e_Å": 0.51, "other_bonds_since_the_reactants": "O121–H135, O122–Hf155 and O129–Hf155 formed, and O114–H135 parted"}, {"state": "the leaving gas", "is": "a molecule of C₃H₉N", "lengths_Å": {"H141–N170": 1.01}, "bonded_neighbours_Å": {"H141": "N170 1.01", "N170": "H141 1.01, C171 1.45, C169 1.45"}, "bader_charges_e": {"H141": 0.33, "N170": -1.03}, "homo_lumo_gap_eV": {"r²SCAN+rVV10": 5.15, "HSE06-D3(BJ)": 5.6}}]}, "structures": {"about": "Positions in Å of the reacting groups and the atoms that hold them, with the vacuum along +z. The slab is periodic in its plane, so two bonded atoms may be printed a cell apart. The minima and saddles are r²SCAN+rVV10's.", "the path's start": "Al100 1.79 5.11 11.26; Al107 -0.90 4.71 11.73; Al110 2.69 7.81 11.78; O114 1.72 6.79 13.02; O121 0.67 4.33 12.54; H135 2.30 6.01 13.19; H141 0.84 4.60 13.48; Hf155 1.59 7.04 15.33; C156 5.93 6.55 15.77; C157 4.44 6.56 16.13; N158 3.64 7.52 15.38; C159 4.14 8.88 15.56; H160 6.08 6.60 14.69; H161 6.46 7.41 16.21; H162 6.41 5.65 16.17; H163 4.33 6.72 17.21; H164 4.04 5.56 15.93; H165 3.57 9.58 14.94; H166 4.10 9.21 16.61; H167 5.19 8.96 15.25; C168 1.39 2.54 15.69; C169 1.94 3.96 15.66; N170 1.00 5.01 15.21; C171 -0.41 4.76 15.47; H172 0.94 2.25 14.74; H173 0.64 2.41 16.48; H174 2.21 1.85 15.91; H175 2.35 4.18 16.66; H176 2.79 3.98 14.97; H177 -0.69 3.73 15.21; H178 -1.01 5.41 14.83; H179 -0.73 4.92 16.51; C180 2.25 5.36 19.27; C181 1.12 5.83 18.35; N182 1.50 6.86 17.40; C183 1.86 8.08 18.09; H184 2.60 6.15 19.93; H185 3.10 5.00 18.69; H186 1.90 4.54 19.90; H187 0.75 4.97 17.80; H188 0.29 6.19 18.98; H189 2.09 8.88 17.38; H190 2.75 7.97 18.72; H191 1.05 8.45 18.73; C192 -2.23 9.32 15.73; C193 -1.14 8.25 15.88; N194 0.16 8.59 15.27; C195 0.56 9.95 15.59; H196 -3.19 8.90 16.03; H197 -2.31 9.68 14.70; H198 -2.04 10.18 16.37; H199 -1.49 7.32 15.42; H200 -1.01 8.03 16.95; H201 0.52 10.17 16.67; H202 -0.09 10.69 15.10; H203 1.58 10.13 15.25", "the saddle": "Al100 1.76 5.07 11.27; Al107 -0.86 4.71 11.75; Al110 2.70 7.81 11.78; O114 1.77 6.82 13.11; O121 0.68 4.39 12.56; H135 2.29 5.97 13.17; H141 0.85 4.72 13.81; Hf155 1.63 7.11 15.26; C156 5.96 6.60 15.75; C157 4.47 6.58 16.09; N158 3.66 7.59 15.40; C159 4.16 8.94 15.62; H160 6.12 6.69 14.68; H161 6.47 7.44 16.24; H162 6.43 5.68 16.11; H163 4.34 6.66 17.18; H164 4.07 5.59 15.81; H165 3.61 9.65 15.00; H166 4.09 9.25 16.68; H167 5.22 9.03 15.34; C168 1.34 2.55 15.66; C169 1.90 3.95 15.49; N170 0.94 4.97 14.99; C171 -0.46 4.82 15.43; H172 0.82 2.21 14.77; H173 0.66 2.47 16.51; H174 2.17 1.86 15.86; H175 2.34 4.28 16.44; H176 2.69 3.93 14.74; H177 -0.77 3.77 15.45; H178 -1.09 5.34 14.71; H179 -0.65 5.24 16.42; C180 2.34 5.12 19.10; C181 1.16 5.60 18.24; N182 1.48 6.65 17.29; C183 1.83 7.87 18.00; H184 2.72 5.91 19.74; H185 3.16 4.76 18.47; H186 2.02 4.30 19.74; H187 0.76 4.74 17.70; H188 0.36 5.94 18.91; H189 2.01 8.70 17.31; H190 2.74 7.78 18.61; H191 1.01 8.20 18.67; C192 -2.16 9.36 15.72; C193 -1.07 8.32 15.91; N194 0.24 8.66 15.32; C195 0.63 10.03 15.64; H196 -3.13 8.93 16.01; H197 -2.24 9.71 14.69; H198 -1.99 10.23 16.35; H199 -1.39 7.38 15.45; H200 -0.95 8.11 16.98; H201 0.62 10.24 16.72; H202 -0.04 10.76 15.17; H203 1.64 10.22 15.27", "the path's end": "Al100 1.75 5.06 11.27; Al107 -0.85 4.71 11.76; Al110 2.70 7.81 11.79; O114 1.78 6.83 13.14; O121 0.68 4.39 12.55; H135 2.26 5.97 13.18; H141 0.86 4.78 13.92; Hf155 1.65 7.17 15.26; C156 5.97 6.64 15.75; C157 4.48 6.63 16.09; N158 3.68 7.65 15.41; C159 4.19 9.00 15.63; H160 6.12 6.72 14.67; H161 6.49 7.47 16.22; H162 6.43 5.72 16.11; H163 4.36 6.72 17.19; H164 4.07 5.65 15.82; H165 3.64 9.72 15.01; H166 4.12 9.31 16.69; H167 5.25 9.08 15.36; C168 1.35 2.58 15.68; C169 1.90 3.99 15.52; N170 0.94 5.01 15.02; C171 -0.46 4.87 15.47; H172 0.83 2.25 14.77; H173 0.67 2.50 16.52; H174 2.18 1.90 15.87; H175 2.34 4.32 16.46; H176 2.70 3.98 14.77; H177 -0.76 3.82 15.51; H178 -1.09 5.36 14.72; H179 -0.64 5.32 16.45; C180 2.36 5.18 19.10; C181 1.18 5.66 18.25; N182 1.50 6.70 17.29; C183 1.85 7.93 18.00; H184 2.76 5.98 19.73; H185 3.17 4.82 18.47; H186 2.04 4.37 19.76; H187 0.77 4.80 17.72; H188 0.38 6.01 18.93; H189 2.04 8.76 17.31; H190 2.75 7.84 18.61; H191 1.03 8.26 18.66; C192 -2.14 9.41 15.72; C193 -1.04 8.38 15.92; N194 0.26 8.73 15.32; C195 0.65 10.10 15.64; H196 -3.10 8.98 16.02; H197 -2.22 9.75 14.68; H198 -1.98 10.29 16.34; H199 -1.36 7.43 15.47; H200 -0.92 8.18 16.99; H201 0.64 10.30 16.72; H202 -0.02 10.83 15.17; H203 1.66 10.29 15.28"}, "notes_on_the_results": {"doubts": ["What leaves is still bonded at the path's end (Hf155–N170), yet its leaving costs little or nothing. The surface's rearrangement afterwards probably hides that cost, so the desorption energy and the largest rise may be far too low.", "By the surface after the step, O114–H135 parted too. The equation doesn't show that, and the energies include it."]}, "run_times": ["search for the step's paths with the learned potential PET-MAD and D3(BJ) (203 atoms): 13,297 s on 16 vCPUs (AMD EPYC).", "first guesses at the step's saddles with the learned potential PET-MAD and D3(BJ) (203 atoms): 1,671 s on 16 vCPUs (AMD EPYC).", "searches for saddles and their ends with a learned potential, and not DFT, 3 runs (203 atoms): 30 to 466 s each on one shared H100.", "turning groups about their bonds, with no energies: 3 s on 4 vCPUs (AMD EPYC).", "relaxations with a learned potential, and not DFT, 2 runs (190 to 203 atoms): 39 to 69 s each on one shared H100.", "checks of the proposed structures with the learned potential PET-MAD and D3(BJ), 2 runs (203 atoms): 188 to 1,012 s each on 8 vCPUs (AMD EPYC, Intel Xeon).", "r²SCAN+rVV10 relaxation in our DFT code, with the learned potential PET-MAD choosing the steps, 11 runs (154 to 203 atoms): 34 to 379 s each on 16 vCPUs (AMD EPYC, Intel Xeon).", "r²SCAN+rVV10 single point in our DFT code, with a search for lower electronic states, 14 runs (154 to 203 atoms): 51 to 200 s each on 16 vCPUs (AMD EPYC, Intel Xeon).", "r²SCAN+rVV10 relaxation of a molecule in our DFT code, with the learned potential PET-MAD choosing the steps (49 atoms): 60 s on 16 vCPUs (AMD EPYC).", "r²SCAN+rVV10 single point of a molecule in our DFT code, with a search for lower electronic states (49 atoms): 68 s on 16 vCPUs (AMD EPYC).", "r²SCAN+rVV10 search for saddles and their ends in our DFT code, with the learned potential PET-MAD choosing the steps (203 atoms): 1,462 s on 16 vCPUs (AMD EPYC).", "search for the lowest product with the learned potential PET-MAD and D3(BJ) (203 atoms): 917 s on 16 vCPUs (Intel Xeon).", "relaxations with the learned potential PET-MAD and D3(BJ) (190 atoms): 380 s on 16 vCPUs (Intel Xeon).", "r²SCAN+rVV10 relaxation of a molecule in our DFT code, with the learned potential PET-MAD choosing the steps, 2 runs (13 atoms): 34 to 37 s each on 8 vCPUs (AMD EPYC).", "r²SCAN+rVV10 single point of a molecule in our DFT code, with a search for lower electronic states, 2 runs (13 atoms): 31 to 35 s each on 8 vCPUs (AMD EPYC).", "rev-vdW-DF2 single point in our DFT code, with a search for lower electronic states, 2 runs (154 to 190 atoms): 34 to 90 s each on 16 vCPUs (AMD EPYC, Intel Xeon).", "RPBE single point in our DFT code, with a search for lower electronic states, 2 runs (154 to 190 atoms): 23 to 55 s each on 16 vCPUs (AMD EPYC, Intel Xeon).", "HSE06-D3(BJ) single point in our DFT code, with a search for lower electronic states (190 atoms): 17 s on one H100.", "ωB97M-V single point in our DFT code, with a search for lower electronic states (190 atoms): 30 s on one H100.", "rev-vdW-DF2 single point of a molecule in our DFT code, with a search for lower electronic states (49 atoms): 34 s on 16 vCPUs (AMD EPYC).", "RPBE single point of a molecule in our DFT code, with a search for lower electronic states (49 atoms): 22 s on 16 vCPUs (AMD EPYC).", "HSE06-D3(BJ) single point of a molecule in our DFT code, with a search for lower electronic states (49 atoms): 12 s on one H200.", "ωB97M-V single point of a molecule in our DFT code, with a search for lower electronic states (49 atoms): 25 s on one H200.", "rev-vdW-DF2 single point of a molecule in our DFT code, with a search for lower electronic states (13 atoms): 39 s on 8 vCPUs (AMD EPYC).", "RPBE single point of a molecule in our DFT code, with a search for lower electronic states (13 atoms): 20 s on 8 vCPUs (AMD EPYC).", "HSE06-D3(BJ) single point of a molecule in our DFT code, with a search for lower electronic states (13 atoms): 33 s on 8 vCPUs (AMD EPYC).", "ωB97M-V single point of a molecule in our DFT code, with a search for lower electronic states (13 atoms): 85 s on 8 vCPUs (AMD EPYC).", "HSE06-D3(BJ) single point in our DFT code, with a search for lower electronic states (154 atoms): 17 s on one H200.", "ωB97M-V single point in our DFT code, with a search for lower electronic states (154 atoms): 31 s on one H200.", "rev-vdW-DF2 single points on 4 structures in our DFT code, with a search for lower electronic states (203 atoms): 256 s on 16 vCPUs (AMD EPYC).", "RPBE single points on 4 structures in our DFT code, with a search for lower electronic states (203 atoms): 191 s on 16 vCPUs (AMD EPYC).", "HSE06-D3(BJ) single points on 4 structures in our DFT code, with a search for lower electronic states (203 atoms): 78 s on one H100.", "ωB97M-V single points on 4 structures in our DFT code, with a search for lower electronic states (203 atoms): 99 s on one H200.", "r²SCAN+rVV10 force constants by finite differences in our DFT code, 6 runs (49 to 203 atoms): 377 to 1,480 s each on 16 vCPUs (AMD EPYC).", "r²SCAN+rVV10 force constants by finite differences in our DFT code (13 atoms): 264 s on 8 vCPUs (AMD EPYC)."]}